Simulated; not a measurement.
{"material": "amorphous Mg₀.₆Lu₀.₄O₁.₂ on 4H-SiC", "family": "amorphous insulators on GaN and silicon carbide", "design": {"channel": "4H-SiC", "host": "Mg", "guest": "Lu", "share": 0.4, "nitrogen": 0}, "what": "one periodic stack of amorphous Mg₀.₆Lu₀.₄O₁.₂ and 4H-SiC(0001), with two interfaces", "formula": "Lu20Mg30C120H24O72Si120", "method": "Quenched from the melt with the learned potential PET-MAD, and partly relaxed in r²SCAN with the channel's inner planes held. The barriers use this stack's line-up, HSE06 edges for the channel, and dielectric-dependent PBE0 edges for the vibrating glass. The channel is two mirrored halves, whose backs are capped with hydrogen and face each other across a gap.", "check_against_measurements": {"summary": "Barriers for holes were compared with 18 photoemission values from three groups, mostly of simple oxides on GaN. A change of insulator within one group's values was 0.63 eV off, against 1.03 eV for predicting no change, but among the metal oxides alone it was hardly better than predicting no change. Barriers for electrons failed the same check (1.6 eV off, no better than no change), and oxynitrides, the interface's own dipole and the other properties are unchecked.", "properties": {"barrier for holes": {"bar": "missed, with an error in a change of 0.63 eV, where 0.5 was allowed and predicting no change gives 1.03", "least_change_taken_as_resolved": "0.65 eV"}}, "failed": {"barrier for electrons": "an error in a change of 1.63 eV, against a bar of 0.50 and 1.60 for predicting no change"}}, "known_limit": "Against 12 measured cases on GaN and SiC, ten of this method's conduction edges were within about 0.8 eV, as often high as low. MgO's was about 3 eV too low, and that of an oxide of Al and Ti 1.5 eV too high. So a change in the barrier for electrons between insulators was no better than predicting none.", "caveats": ["By our own rule, a cell is partly crystallised if its cations' strongest Bragg peak is over half a perfect crystal's. Glassy ones have 0.15 to 0.4 of it, and some lie between.", "The hybrid's gaps of these glasses can miss those of real films by about 2 eV either way. Silica's is 9.9 eV against a measured 8.9 (Afanas'ev and Stesmans, 2000), and MgO's barriers on GaN are 2.3 eV for holes and 0.1 for electrons, against a measured 1.2 and 2.8 (Supardan and colleagues, 2019)."], "why_null": "On GaN, this method put the conduction edge about 3 eV too low for MgO, and 1.5 eV too high for an oxide of Al and Ti, so it gives no barrier for electrons for insulators like those.", "quench_ps": 13.8, "partly_crystallised": false, "strongest_bragg_peak_of_the_cations": 0.255, "barriers_ev": {"electrons": null, "holes": 2.608}, "r2scan_gap_at_one_k_point_ev": 2.17, "largest_force_left_ev_angstrom": 0.05, "structure_from_learned_potential": {"lattice_angstrom": [[9.228, 5.328, 0.0], [-9.228, 5.328, 0.0], [0.0, 0.0, 45.811]], "sites_fractional": [["Si", 0.0034, 0.5066, 0.5976], ["Si", 0.1677, 0.8348, 0.5973], ["Si", 0.0032, 0.0055, 0.5983], ["Si", 0.1726, 0.341, 0.599], ["Si", 0.3373, 0.6694, 0.5972], ["Si", 0.3358, 0.1691, 0.5989], ["Si", 0.5009, 0.5038, 0.5987], ["Si", 0.6673, 0.8404, 0.5989], ["Si", 0.5034, 0.0029, 0.5985], ["Si", 0.6676, 0.3375, 0.5983], ["Si", 0.8304, 0.6688, 0.5972], ["Si", 0.8359, 0.1707, 0.5992], ["C", 0.1695, 0.67, 0.5839], ["C", 0.3354, 0.002, 0.5848], ["C", 0.1695, 0.1709, 0.5852], ["C", 0.3362, 0.503, 0.584], ["C", 0.5025, 0.8379, 0.5841], ["C", 0.5012, 0.3364, 0.5849], ["C", 0.6664, 0.6719, 0.5847], ["C", 0.8362, 0.0049, 0.5851], ["C", 0.6694, 0.1705, 0.5853], ["C", 0.8341, 0.5033, 0.5843], ["C", 0.0005, 0.8364, 0.5849], ["C", 0.0021, 0.3371, 0.5854], ["Si", 0.1672, 0.6672, 0.5429], ["Si", 0.3338, 0.0003, 0.5434], ["Si", 0.1672, 0.1675, 0.5436], ["Si", 0.3338, 0.5002, 0.5431], ["Si", 0.5005, 0.8341, 0.5431], ["Si", 0.5, 0.3338, 0.5435], ["Si", 0.6662, 0.6675, 0.5433], ["Si", 0.8337, 0.0009, 0.5435], ["Si", 0.6672, 0.1672, 0.5435], ["Si", 0.8331, 0.5002, 0.5431], ["Si", 1.0, 0.834, 0.5432], ["Si", 0.0002, 0.3337, 0.5436], ["C", 0.1667, 0.5, 0.5296], ["C", 0.3333, 0.8333, 0.5296], ["C", 0.1667, 1.0, 0.5296], ["C", 0.3333, 0.3333, 0.5296], ["C", 0.5, 0.6667, 0.5296], ["C", 0.5, 0.1667, 0.5296], ["C", 0.6667, 0.5, 0.5296], ["C", 0.8333, 0.8333, 0.5296], ["C", 0.6667, 1.0, 0.5296], ["C", 0.8333, 0.3333, 0.5296], ["C", 0.0, 0.6667, 0.5296], ["C", 0.0, 0.1667, 0.5296], ["Si", 0.1667, 0.5, 0.4883], ["Si", 0.3333, 0.8333, 0.4883], ["Si", 0.1667, 1.0, 0.4883], ["Si", 0.3333, 0.3333, 0.4883], ["Si", 0.5, 0.6667, 0.4883], ["Si", 0.5, 0.1667, 0.4883], ["Si", 0.6667, 0.5, 0.4883], ["Si", 0.8333, 0.8333, 0.4883], ["Si", 0.6667, 1.0, 0.4883], ["Si", 0.8333, 0.3333, 0.4883], ["Si", 0.0, 0.6667, 0.4883], ["Si", 0.0, 0.1667, 0.4883], ["C", 0.1667, 0.6667, 0.4745], ["C", 0.3333, 0.0, 0.4745], ["C", 0.1667, 0.1667, 0.4745], ["C", 0.3333, 0.5, 0.4745], ["C", 0.5, 0.8333, 0.4745], ["C", 0.5, 0.3333, 0.4745], ["C", 0.6667, 0.6667, 0.4745], ["C", 0.8333, 0.0, 0.4745], ["C", 0.6667, 0.1667, 0.4745], ["C", 0.8333, 0.5, 0.4745], ["C", 0.0, 0.8333, 0.4745], ["C", 0.0, 0.3333, 0.4745], ["Si", 0.1667, 0.6667, 0.4333], ["Si", 0.3333, 0.0, 0.4333], ["Si", 0.1667, 0.1667, 0.4333], ["Si", 0.3333, 0.5, 0.4333], ["Si", 0.5, 0.8333, 0.4333], ["Si", 0.5, 0.3333, 0.4333], ["Si", 0.6667, 0.6667, 0.4333], ["Si", 0.8333, 0.0, 0.4333], ["Si", 0.6667, 0.1667, 0.4333], ["Si", 0.8333, 0.5, 0.4333], ["Si", 0.0, 0.8333, 0.4333], ["Si", 0.0, 0.3333, 0.4333], ["C", 1.0, 0.5, 0.4197], ["C", 0.1667, 0.8333, 0.4197], ["C", 0.0, 0.0, 0.4197], ["C", 0.1667, 0.3333, 0.4197], ["C", 0.3333, 0.6667, 0.4197], ["C", 0.3333, 0.1667, 0.4197], ["C", 0.5, 0.5, 0.4197], ["C", 0.6667, 0.8333, 0.4197], ["C", 0.5, 1.0, 0.4197], ["C", 0.6667, 0.3333, 0.4197], ["C", 0.8333, 0.6667, 0.4197], ["C", 0.8333, 0.1667, 0.4197], ["Si", 1.0, 0.5, 0.3784], ["Si", 0.1667, 0.8333, 0.3784], ["Si", 0.0, 0.0, 0.3784], ["Si", 0.1667, 0.3333, 0.3784], ["Si", 0.3333, 0.6667, 0.3784], ["Si", 0.3333, 0.1667, 0.3784], ["Si", 0.5, 0.5, 0.3784], ["Si", 0.6667, 0.8333, 0.3784], ["Si", 0.5, 1.0, 0.3784], ["Si", 0.6667, 0.3333, 0.3784], ["Si", 0.8333, 0.6667, 0.3784], ["Si", 0.8333, 0.1667, 0.3784], ["C", 0.1667, 0.6667, 0.3646], ["C", 0.3333, 0.0, 0.3646], ["C", 0.1667, 0.1667, 0.3646], ["C", 0.3333, 0.5, 0.3646], ["C", 0.5, 0.8333, 0.3646], ["C", 0.5, 0.3333, 0.3646], ["C", 0.6667, 0.6667, 0.3646], ["C", 0.8333, 0.0, 0.3646], ["C", 0.6667, 0.1667, 0.3646], ["C", 0.8333, 0.5, 0.3646], ["C", 0.0, 0.8333, 0.3646], ["C", 0.0, 0.3333, 0.3646], ["H", 0.1667, 0.6667, 0.3412], ["H", 0.3333, 0.0, 0.3412], ["H", 0.1667, 0.1667, 0.3412], ["H", 0.3333, 0.5, 0.3412], ["H", 0.5, 0.8333, 0.3412], ["H", 0.5, 0.3333, 0.3412], ["H", 0.6667, 0.6667, 0.3412], ["H", 0.8333, 0.0, 0.3412], ["H", 0.6667, 0.1667, 0.3412], ["H", 0.8333, 0.5, 0.3412], ["H", 0.0, 0.8333, 0.3412], ["H", 0.0, 0.3333, 0.3412], ["Si", 0.0024, 0.5045, 0.999], ["Si", 0.1702, 0.8365, 0.0014], ["Si", 0.9955, 0.9978, 0.0013], ["Si", 0.1691, 0.342, 0.0003], ["Si", 0.3339, 0.668, 0.9994], ["Si", 0.3347, 0.168, 0.0005], ["Si", 0.4994, 0.4997, 0.0006], ["Si", 0.6654, 0.8346, 0.9988], ["Si", 0.5024, 0.0024, 0.9988], ["Si", 0.6674, 0.333, 0.9992], ["Si", 0.8322, 0.6688, 1.0], ["Si", 0.8375, 0.1692, 0.9988], ["C", 0.1682, 0.6683, 0.0137], ["C", 0.3367, 0.0032, 0.0138], ["C", 0.1663, 0.1692, 0.0129], ["C", 0.3358, 0.5039, 0.0142], ["C", 0.4994, 0.8353, 0.013], ["C", 0.5014, 0.3337, 0.0136], ["C", 0.6663, 0.6679, 0.0135], ["C", 0.8314, 0.0007, 0.0137], ["C", 0.6686, 0.1679, 0.0128], ["C", 0.8332, 0.5012, 0.0126], ["C", 0.0003, 0.833, 0.0141], ["C", 0.001, 0.3374, 0.0133], ["Si", 0.1669, 0.6666, 0.055], ["Si", 0.3345, 0.0007, 0.0551], ["Si", 0.1666, 0.1673, 0.0548], ["Si", 0.3337, 0.501, 0.0552], ["Si", 0.4999, 0.8338, 0.0545], ["Si", 0.5005, 0.3333, 0.055], ["Si", 0.6666, 0.6671, 0.0548], ["Si", 0.8325, 0.0001, 0.0548], ["Si", 0.667, 0.1667, 0.0545], ["Si", 0.8332, 0.5, 0.0545], ["Si", 0.9997, 0.8329, 0.0553], ["Si", 0.9999, 0.3341, 0.0547], ["C", 0.1667, 0.5, 0.0686], ["C", 0.3333, 0.8333, 0.0686], ["C", 0.1667, 1.0, 0.0686], ["C", 0.3333, 0.3333, 0.0686], ["C", 0.5, 0.6667, 0.0686], ["C", 0.5, 0.1667, 0.0686], ["C", 0.6667, 0.5, 0.0686], ["C", 0.8333, 0.8333, 0.0686], ["C", 0.6667, 1.0, 0.0686], ["C", 0.8333, 0.3333, 0.0686], ["C", 0.0, 0.6667, 0.0686], ["C", 0.0, 0.1667, 0.0686], ["Si", 0.1667, 0.5, 0.1099], ["Si", 0.3333, 0.8333, 0.1099], ["Si", 0.1667, 1.0, 0.1099], ["Si", 0.3333, 0.3333, 0.1099], ["Si", 0.5, 0.6667, 0.1099], ["Si", 0.5, 0.1667, 0.1099], ["Si", 0.6667, 0.5, 0.1099], ["Si", 0.8333, 0.8333, 0.1099], ["Si", 0.6667, 1.0, 0.1099], ["Si", 0.8333, 0.3333, 0.1099], ["Si", 0.0, 0.6667, 0.1099], ["Si", 0.0, 0.1667, 0.1099], ["C", 0.1667, 0.6667, 0.1237], ["C", 0.3333, 0.0, 0.1237], ["C", 0.1667, 0.1667, 0.1237], ["C", 0.3333, 0.5, 0.1237], ["C", 0.5, 0.8333, 0.1237], ["C", 0.5, 0.3333, 0.1237], ["C", 0.6667, 0.6667, 0.1237], ["C", 0.8333, 0.0, 0.1237], ["C", 0.6667, 0.1667, 0.1237], ["C", 0.8333, 0.5, 0.1237], ["C", 0.0, 0.8333, 0.1237], ["C", 0.0, 0.3333, 0.1237], ["Si", 0.1667, 0.6667, 0.1649], ["Si", 0.3333, 0.0, 0.1649], ["Si", 0.1667, 0.1667, 0.1649], ["Si", 0.3333, 0.5, 0.1649], ["Si", 0.5, 0.8333, 0.1649], ["Si", 0.5, 0.3333, 0.1649], ["Si", 0.6667, 0.6667, 0.1649], ["Si", 0.8333, 0.0, 0.1649], ["Si", 0.6667, 0.1667, 0.1649], ["Si", 0.8333, 0.5, 0.1649], ["Si", 0.0, 0.8333, 0.1649], ["Si", 0.0, 0.3333, 0.1649], ["C", 1.0, 0.5, 0.1785], ["C", 0.1667, 0.8333, 0.1785], ["C", 0.0, 0.0, 0.1785], ["C", 0.1667, 0.3333, 0.1785], ["C", 0.3333, 0.6667, 0.1785], ["C", 0.3333, 0.1667, 0.1785], ["C", 0.5, 0.5, 0.1785], ["C", 0.6667, 0.8333, 0.1785], ["C", 0.5, 1.0, 0.1785], ["C", 0.6667, 0.3333, 0.1785], ["C", 0.8333, 0.6667, 0.1785], ["C", 0.8333, 0.1667, 0.1785], ["Si", 1.0, 0.5, 0.2198], ["Si", 0.1667, 0.8333, 0.2198], ["Si", 0.0, 0.0, 0.2198], ["Si", 0.1667, 0.3333, 0.2198], ["Si", 0.3333, 0.6667, 0.2198], ["Si", 0.3333, 0.1667, 0.2198], ["Si", 0.5, 0.5, 0.2198], ["Si", 0.6667, 0.8333, 0.2198], ["Si", 0.5, 1.0, 0.2198], ["Si", 0.6667, 0.3333, 0.2198], ["Si", 0.8333, 0.6667, 0.2198], ["Si", 0.8333, 0.1667, 0.2198], ["C", 0.1667, 0.6667, 0.2336], ["C", 0.3333, 0.0, 0.2336], ["C", 0.1667, 0.1667, 0.2336], ["C", 0.3333, 0.5, 0.2336], ["C", 0.5, 0.8333, 0.2336], ["C", 0.5, 0.3333, 0.2336], ["C", 0.6667, 0.6667, 0.2336], ["C", 0.8333, 0.0, 0.2336], ["C", 0.6667, 0.1667, 0.2336], ["C", 0.8333, 0.5, 0.2336], ["C", 0.0, 0.8333, 0.2336], ["C", 0.0, 0.3333, 0.2336], ["H", 0.1667, 0.6667, 0.257], ["H", 0.3333, 0.0, 0.257], ["H", 0.1667, 0.1667, 0.257], ["H", 0.3333, 0.5, 0.257], ["H", 0.5, 0.8333, 0.257], ["H", 0.5, 0.3333, 0.257], ["H", 0.6667, 0.6667, 0.257], ["H", 0.8333, 0.0, 0.257], ["H", 0.6667, 0.1667, 0.257], ["H", 0.8333, 0.5, 0.257], ["H", 0.0, 0.8333, 0.257], ["H", 0.0, 0.3333, 0.257], ["Mg", 0.6997, 0.8295, 0.7187], ["O", 0.1574, 0.0021, 0.9177], ["O", 0.3571, 0.0846, 0.7394], ["Mg", 0.455, 0.2334, 0.7704], ["Lu", 0.6959, 0.1629, 0.933], ["Mg", 0.8859, 0.6279, 0.8149], ["O", 0.8136, 0.7693, 0.742], ["O", 0.1152, 0.4555, 0.752], ["Mg", 0.907, 0.851, 0.7808], ["O", 0.0023, 0.5201, 0.6333], ["O", 0.9524, 0.0052, 0.8099], ["O", 0.4073, 0.2548, 0.8534], ["Lu", 0.4063, 0.577, 0.6688], ["Lu", 0.1882, 0.1439, 0.8233], ["O", 0.479, 0.4196, 0.7575], ["O", 0.2507, 0.3558, 0.814], ["O", 0.6667, 0.3404, 0.6345], ["Mg", 0.2861, 0.1517, 0.8879], ["Mg", 0.551, 0.067, 0.8772], ["O", 0.336, 0.1679, 0.9641], ["O", 0.8326, 0.5232, 0.6841], ["Mg", 0.1733, 0.6872, 0.9417], ["O", 0.3229, 0.8263, 0.9148], ["O", 0.3279, 0.6631, 0.9631], ["Lu", 0.336, 0.2782, 0.717], ["O", 0.1739, 0.2288, 0.7543], ["O", 0.5006, 0.6685, 0.9158], ["Lu", 0.84, 0.5073, 0.9338], ["Lu", 0.0324, 0.1998, 0.6636], ["Lu", 0.6003, 0.0203, 0.7656], ["O", 0.505, 0.5082, 0.6342], ["O", 0.006, 0.0088, 0.635], ["O", 0.0998, 0.0267, 0.863], ["Mg", 0.9263, 0.0421, 0.8561], ["O", 0.1512, 0.5718, 0.863], ["O", 0.8437, 0.1726, 0.9635], ["Lu", 0.1788, 0.0012, 0.6655], ["Mg", 0.5017, 0.1831, 0.6604], ["Lu", 0.6154, 0.381, 0.8762], ["O", 0.3598, 0.9884, 0.6802], ["O", 0.6644, 0.3292, 0.9626], ["O", 0.9888, 0.987, 0.9658], ["Mg", 0.4931, 0.8278, 0.9377], ["Mg", 0.2395, 0.9509, 0.7734], ["Lu", 0.1516, 0.1705, 0.943], ["O", 0.7424, 0.6756, 0.8002], ["O", 0.1778, 0.8438, 0.9655], ["O", 0.2991, 0.6194, 0.8021], ["O", 0.4976, 0.7186, 0.8476], ["Mg", 0.6061, 0.7995, 0.8849], ["O", 0.1806, 0.3512, 0.6345], ["O", 0.8341, 0.0064, 0.6898], ["O", 0.6534, 0.5041, 0.9158], ["Mg", 0.6818, 0.5756, 0.7618], ["Mg", 0.8534, 0.1162, 0.8055], ["O", 0.6496, 0.9313, 0.8022], ["O", 0.3008, 0.4549, 0.7071], ["Mg", 0.3463, 0.5024, 0.9382], ["O", 0.0048, 0.3473, 0.6931], ["O", 0.8374, 0.1817, 0.7654], ["O", 0.0005, 0.7035, 0.9149], ["O", 0.1618, 0.8263, 0.6337], ["Mg", 0.0168, 0.8443, 0.9453], ["Mg", 0.6501, 0.4982, 0.6594], ["O", 0.1499, 0.1466, 0.6918], ["Lu", 0.3448, 0.8801, 0.72], ["Mg", 0.4393, 0.8256, 0.8158], ["Mg", 0.9265, 0.6768, 0.7195], ["Lu", 0.8553, 0.3571, 0.6626], ["O", 0.7837, 0.4762, 0.7458], ["O", 0.3185, 0.712, 0.6881], ["O", 0.9298, 0.2143, 0.8433], ["O", 0.6533, 0.8246, 0.9635], ["O", 0.8377, 0.1729, 0.6361], ["O", 0.9969, 0.8134, 0.6835], ["Mg", 0.3343, 0.9987, 0.9366], ["Mg", 0.4878, 0.148, 0.8265], ["O", 0.3446, 0.674, 0.6324], ["Mg", 0.286, 0.7749, 0.8748], ["O", 0.3372, 0.1591, 0.6344], ["O", 0.8488, 0.5839, 0.8566], ["O", 0.822, 0.6654, 0.6334], ["O", 0.6726, 0.8586, 0.6346], ["Lu", 0.9635, 0.7957, 0.8774], ["O", 0.053, 0.7905, 0.7893], ["O", 0.5776, 0.9251, 0.7218], ["O", 0.0094, 0.5219, 0.9632], ["O", 0.9394, 0.4831, 0.8051], ["O", 0.8305, 0.6775, 0.9636], ["O", 0.3138, 0.3206, 0.9141], ["O", 0.4902, 0.1735, 0.9081], ["O", 0.6073, 0.2059, 0.7862], ["Lu", 0.8222, 0.8322, 0.6624], ["O", 0.6651, 0.2426, 0.8513], ["O", 0.3657, 0.8635, 0.7727], ["O", 0.4943, 0.4915, 0.9647], ["O", 0.4075, 0.9403, 0.8475], ["O", 0.8115, 0.349, 0.902], ["Lu", 0.0056, 0.2393, 0.7343], ["Mg", 0.3273, 0.8234, 0.653], ["Mg", 0.8063, 0.3527, 0.7754], ["Lu", 0.2952, 0.4415, 0.7722], ["Lu", 0.9123, 0.3976, 0.8556], ["Mg", 0.686, 0.7861, 0.8259], ["O", 0.6726, 0.2011, 0.6871], ["Lu", 0.2982, 0.5234, 0.843], ["Mg", 0.9849, 0.6699, 0.6552], ["O", 0.5178, 0.3449, 0.6879], ["O", 0.1258, 0.7058, 0.7315], ["Mg", 0.6459, 0.6567, 0.9421], ["O", 0.6283, 0.6898, 0.6856], ["O", 0.5029, 0.0035, 0.9623], ["O", 0.7923, 0.8419, 0.8667], ["Lu", 0.131, 0.6368, 0.7777], ["Lu", 0.6451, 0.0028, 0.6729], ["O", 0.507, 0.0018, 0.6347], ["Mg", 0.6845, 0.3686, 0.7107], ["Mg", 0.4938, 0.332, 0.9387], ["O", 0.3258, 0.1052, 0.8], ["O", 0.1809, 0.3583, 0.9648], ["Mg", 0.1698, 0.5441, 0.7115], ["O", 0.6334, 0.9836, 0.9037]]}, "structure_after_r2scan": {"lattice_angstrom": [[9.228, 5.328, 0.0], [-9.228, 5.328, 0.0], [0.0, 0.0, 45.811]], "sites_fractional": [["Si", 0.0013, 0.5024, 0.5978], ["Si", 0.1648, 0.8303, 0.5972], ["Si", 0.0007, 0.0009, 0.5982], ["Si", 0.1718, 0.3384, 0.5991], ["Si", 0.3362, 0.6658, 0.5969], ["Si", 0.3331, 0.1648, 0.5991], ["Si", 0.4991, 0.4995, 0.5985], ["Si", 0.6653, 0.8367, 0.5989], ["Si", 0.5009, 0.9988, 0.5986], ["Si", 0.6648, 0.3332, 0.5984], ["Si", 0.8281, 0.6645, 0.5973], ["Si", 0.8341, 0.1666, 0.5989], ["C", 0.1677, 0.6662, 0.584], ["C", 0.3331, 0.9984, 0.5849], ["C", 0.1675, 0.1678, 0.5854], ["C", 0.3348, 0.4999, 0.5839], ["C", 0.5009, 0.8348, 0.584], ["C", 0.4989, 0.3322, 0.5849], ["C", 0.6647, 0.6685, 0.5847], ["C", 0.8344, 0.0012, 0.585], ["C", 0.6675, 0.1669, 0.5854], ["C", 0.8322, 0.4995, 0.5844], ["C", 0.9983, 0.8326, 0.5848], ["C", 0.0011, 0.334, 0.5855], ["Si", 0.1669, 0.6665, 0.543], ["Si", 0.3335, 0.9996, 0.5435], ["Si", 0.1669, 0.1671, 0.5437], ["Si", 0.3336, 0.4996, 0.5431], ["Si", 0.5004, 0.8337, 0.5431], ["Si", 0.4995, 0.333, 0.5436], ["Si", 0.6659, 0.6671, 0.5434], ["Si", 0.8335, 0.0003, 0.5435], ["Si", 0.6668, 0.1666, 0.5436], ["Si", 0.8328, 0.4996, 0.5432], ["Si", 0.9996, 0.8333, 0.5433], ["Si", 0.0002, 0.3333, 0.5437], ["C", 0.1667, 0.5, 0.5296], ["C", 0.3333, 0.8333, 0.5296], ["C", 0.1667, 1.0, 0.5296], ["C", 0.3333, 0.3333, 0.5296], ["C", 0.5, 0.6667, 0.5296], ["C", 0.5, 0.1667, 0.5296], ["C", 0.6667, 0.5, 0.5296], ["C", 0.8333, 0.8333, 0.5296], ["C", 0.6667, 1.0, 0.5296], ["C", 0.8333, 0.3333, 0.5296], ["C", 0.0, 0.6667, 0.5296], ["C", 0.0, 0.1667, 0.5296], ["Si", 0.1667, 0.5, 0.4883], ["Si", 0.3333, 0.8333, 0.4883], ["Si", 0.1667, 1.0, 0.4883], ["Si", 0.3333, 0.3333, 0.4883], ["Si", 0.5, 0.6667, 0.4883], ["Si", 0.5, 0.1667, 0.4883], ["Si", 0.6667, 0.5, 0.4883], ["Si", 0.8333, 0.8333, 0.4883], ["Si", 0.6667, 1.0, 0.4883], ["Si", 0.8333, 0.3333, 0.4883], ["Si", 0.0, 0.6667, 0.4883], ["Si", 0.0, 0.1667, 0.4883], ["C", 0.1667, 0.6667, 0.4745], ["C", 0.3333, 0.0, 0.4745], ["C", 0.1667, 0.1667, 0.4745], ["C", 0.3333, 0.5, 0.4745], ["C", 0.5, 0.8333, 0.4745], ["C", 0.5, 0.3333, 0.4745], ["C", 0.6667, 0.6667, 0.4745], ["C", 0.8333, 0.0, 0.4745], ["C", 0.6667, 0.1667, 0.4745], ["C", 0.8333, 0.5, 0.4745], ["C", 0.0, 0.8333, 0.4745], ["C", 0.0, 0.3333, 0.4745], ["Si", 0.1667, 0.6667, 0.4333], ["Si", 0.3333, 0.0, 0.4333], ["Si", 0.1667, 0.1667, 0.4333], ["Si", 0.3333, 0.5, 0.4333], ["Si", 0.5, 0.8333, 0.4333], ["Si", 0.5, 0.3333, 0.4333], ["Si", 0.6667, 0.6667, 0.4333], ["Si", 0.8333, 0.0, 0.4333], ["Si", 0.6667, 0.1667, 0.4333], ["Si", 0.8333, 0.5, 0.4333], ["Si", 0.0, 0.8333, 0.4333], ["Si", 0.0, 0.3333, 0.4333], ["C", 1.0, 0.5, 0.4197], ["C", 0.1667, 0.8333, 0.4197], ["C", 0.0, 0.0, 0.4197], ["C", 0.1667, 0.3333, 0.4197], ["C", 0.3333, 0.6667, 0.4197], ["C", 0.3333, 0.1667, 0.4197], ["C", 0.5, 0.5, 0.4197], ["C", 0.6667, 0.8333, 0.4197], ["C", 0.5, 1.0, 0.4197], ["C", 0.6667, 0.3333, 0.4197], ["C", 0.8333, 0.6667, 0.4197], ["C", 0.8333, 0.1667, 0.4197], ["Si", 1.0, 0.5, 0.3784], ["Si", 0.1667, 0.8333, 0.3784], ["Si", 0.0, 0.0, 0.3784], ["Si", 0.1667, 0.3333, 0.3784], ["Si", 0.3333, 0.6667, 0.3784], ["Si", 0.3333, 0.1667, 0.3784], ["Si", 0.5, 0.5, 0.3784], ["Si", 0.6667, 0.8333, 0.3784], ["Si", 0.5, 1.0, 0.3784], ["Si", 0.6667, 0.3333, 0.3784], ["Si", 0.8333, 0.6667, 0.3784], ["Si", 0.8333, 0.1667, 0.3784], ["C", 0.1667, 0.6667, 0.3646], ["C", 0.3333, 0.0, 0.3646], ["C", 0.1667, 0.1667, 0.3646], ["C", 0.3333, 0.5, 0.3646], ["C", 0.5, 0.8333, 0.3646], ["C", 0.5, 0.3333, 0.3646], ["C", 0.6667, 0.6667, 0.3646], ["C", 0.8333, 0.0, 0.3646], ["C", 0.6667, 0.1667, 0.3646], ["C", 0.8333, 0.5, 0.3646], ["C", 0.0, 0.8333, 0.3646], ["C", 0.0, 0.3333, 0.3646], ["H", 0.1667, 0.6667, 0.3412], ["H", 0.3333, 0.0, 0.3412], ["H", 0.1667, 0.1667, 0.3412], ["H", 0.3333, 0.5, 0.3412], ["H", 0.5, 0.8333, 0.3412], ["H", 0.5, 0.3333, 0.3412], ["H", 0.6667, 0.6667, 0.3412], ["H", 0.8333, 0.0, 0.3412], ["H", 0.6667, 0.1667, 0.3412], ["H", 0.8333, 0.5, 0.3412], ["H", 0.0, 0.8333, 0.3412], ["H", 0.0, 0.3333, 0.3412], ["Si", 0.0009, 0.5017, 0.9992], ["Si", 0.1682, 0.8336, 0.0015], ["Si", 0.9936, 0.9947, 0.0012], ["Si", 0.1676, 0.3392, 0.0003], ["Si", 0.3327, 0.6652, 0.9998], ["Si", 0.3331, 0.1655, 0.0007], ["Si", 0.4982, 0.497, 0.0007], ["Si", 0.6641, 0.8315, 0.9988], ["Si", 0.5005, 0.999, 0.999], ["Si", 0.6657, 0.3299, 0.9992], ["Si", 0.8308, 0.666, 0.9999], ["Si", 0.8358, 0.1664, 0.9989], ["C", 0.167, 0.6661, 0.0139], ["C", 0.335, 0.0005, 0.0138], ["C", 0.1647, 0.1666, 0.0129], ["C", 0.3346, 0.5012, 0.0142], ["C", 0.4987, 0.8328, 0.0131], ["C", 0.5002, 0.3314, 0.0137], ["C", 0.6652, 0.6655, 0.0135], ["C", 0.8302, 0.9982, 0.0137], ["C", 0.6671, 0.1652, 0.0128], ["C", 0.8319, 0.4987, 0.0126], ["C", 0.9989, 0.8306, 0.0141], ["C", 0.9997, 0.3348, 0.0133], ["Si", 0.1667, 0.6662, 0.0549], ["Si", 0.3341, 0.0002, 0.055], ["Si", 0.1661, 0.1668, 0.0547], ["Si", 0.3336, 0.5006, 0.0551], ["Si", 0.4998, 0.8333, 0.0545], ["Si", 0.5003, 0.3329, 0.0549], ["Si", 0.6664, 0.6666, 0.0547], ["Si", 0.8322, 0.9995, 0.0547], ["Si", 0.6667, 0.1662, 0.0544], ["Si", 0.8329, 0.4995, 0.0545], ["Si", 0.9994, 0.8323, 0.0551], ["Si", 0.9997, 0.3336, 0.0546], ["C", 0.1667, 0.5, 0.0686], ["C", 0.3333, 0.8333, 0.0686], ["C", 0.1667, 1.0, 0.0686], ["C", 0.3333, 0.3333, 0.0686], ["C", 0.5, 0.6667, 0.0686], ["C", 0.5, 0.1667, 0.0686], ["C", 0.6667, 0.5, 0.0686], ["C", 0.8333, 0.8333, 0.0686], ["C", 0.6667, 1.0, 0.0686], ["C", 0.8333, 0.3333, 0.0686], ["C", 0.0, 0.6667, 0.0686], ["C", 0.0, 0.1667, 0.0686], ["Si", 0.1667, 0.5, 0.1099], ["Si", 0.3333, 0.8333, 0.1099], ["Si", 0.1667, 1.0, 0.1099], ["Si", 0.3333, 0.3333, 0.1099], ["Si", 0.5, 0.6667, 0.1099], ["Si", 0.5, 0.1667, 0.1099], ["Si", 0.6667, 0.5, 0.1099], ["Si", 0.8333, 0.8333, 0.1099], ["Si", 0.6667, 1.0, 0.1099], ["Si", 0.8333, 0.3333, 0.1099], ["Si", 0.0, 0.6667, 0.1099], ["Si", 0.0, 0.1667, 0.1099], ["C", 0.1667, 0.6667, 0.1237], ["C", 0.3333, 0.0, 0.1237], ["C", 0.1667, 0.1667, 0.1237], ["C", 0.3333, 0.5, 0.1237], ["C", 0.5, 0.8333, 0.1237], ["C", 0.5, 0.3333, 0.1237], ["C", 0.6667, 0.6667, 0.1237], ["C", 0.8333, 0.0, 0.1237], ["C", 0.6667, 0.1667, 0.1237], ["C", 0.8333, 0.5, 0.1237], ["C", 0.0, 0.8333, 0.1237], ["C", 0.0, 0.3333, 0.1237], ["Si", 0.1667, 0.6667, 0.1649], ["Si", 0.3333, 0.0, 0.1649], ["Si", 0.1667, 0.1667, 0.1649], ["Si", 0.3333, 0.5, 0.1649], ["Si", 0.5, 0.8333, 0.1649], ["Si", 0.5, 0.3333, 0.1649], ["Si", 0.6667, 0.6667, 0.1649], ["Si", 0.8333, 0.0, 0.1649], ["Si", 0.6667, 0.1667, 0.1649], ["Si", 0.8333, 0.5, 0.1649], ["Si", 0.0, 0.8333, 0.1649], ["Si", 0.0, 0.3333, 0.1649], ["C", 1.0, 0.5, 0.1785], ["C", 0.1667, 0.8333, 0.1785], ["C", 0.0, 0.0, 0.1785], ["C", 0.1667, 0.3333, 0.1785], ["C", 0.3333, 0.6667, 0.1785], ["C", 0.3333, 0.1667, 0.1785], ["C", 0.5, 0.5, 0.1785], ["C", 0.6667, 0.8333, 0.1785], ["C", 0.5, 1.0, 0.1785], ["C", 0.6667, 0.3333, 0.1785], ["C", 0.8333, 0.6667, 0.1785], ["C", 0.8333, 0.1667, 0.1785], ["Si", 1.0, 0.5, 0.2198], ["Si", 0.1667, 0.8333, 0.2198], ["Si", 0.0, 0.0, 0.2198], ["Si", 0.1667, 0.3333, 0.2198], ["Si", 0.3333, 0.6667, 0.2198], ["Si", 0.3333, 0.1667, 0.2198], ["Si", 0.5, 0.5, 0.2198], ["Si", 0.6667, 0.8333, 0.2198], ["Si", 0.5, 1.0, 0.2198], ["Si", 0.6667, 0.3333, 0.2198], ["Si", 0.8333, 0.6667, 0.2198], ["Si", 0.8333, 0.1667, 0.2198], ["C", 0.1667, 0.6667, 0.2336], ["C", 0.3333, 0.0, 0.2336], ["C", 0.1667, 0.1667, 0.2336], ["C", 0.3333, 0.5, 0.2336], ["C", 0.5, 0.8333, 0.2336], ["C", 0.5, 0.3333, 0.2336], ["C", 0.6667, 0.6667, 0.2336], ["C", 0.8333, 0.0, 0.2336], ["C", 0.6667, 0.1667, 0.2336], ["C", 0.8333, 0.5, 0.2336], ["C", 0.0, 0.8333, 0.2336], ["C", 0.0, 0.3333, 0.2336], ["H", 0.1667, 0.6667, 0.257], ["H", 0.3333, 0.0, 0.257], ["H", 0.1667, 0.1667, 0.257], ["H", 0.3333, 0.5, 0.257], ["H", 0.5, 0.8333, 0.257], ["H", 0.5, 0.3333, 0.257], ["H", 0.6667, 0.6667, 0.257], ["H", 0.8333, 0.0, 0.257], ["H", 0.6667, 0.1667, 0.257], ["H", 0.8333, 0.5, 0.257], ["H", 0.0, 0.8333, 0.257], ["H", 0.0, 0.3333, 0.257], ["Mg", 0.6853, 0.8068, 0.7184], ["O", 0.1581, 0.9988, 0.919], ["O", 0.3462, 0.0616, 0.7395], ["Mg", 0.4433, 0.2076, 0.7707], ["Lu", 0.6896, 0.1517, 0.9333], ["Mg", 0.8669, 0.5958, 0.8137], ["O", 0.7967, 0.7437, 0.7419], ["O", 0.0948, 0.4252, 0.7516], ["Mg", 0.8909, 0.8234, 0.7808], ["O", 0.9976, 0.5111, 0.6336], ["O", 0.9384, 0.9776, 0.81], ["O", 0.3928, 0.2277, 0.8534], ["Lu", 0.3907, 0.5572, 0.6676], ["Lu", 0.1748, 0.1143, 0.8237], ["O", 0.4598, 0.393, 0.7582], ["O", 0.2316, 0.3251, 0.8151], ["O", 0.6617, 0.3328, 0.6346], ["Mg", 0.274, 0.1348, 0.8883], ["Mg", 0.5302, 0.0409, 0.8786], ["O", 0.3337, 0.1648, 0.9644], ["O", 0.8228, 0.5102, 0.6847], ["Mg", 0.1726, 0.6816, 0.9426], ["O", 0.3188, 0.8184, 0.9147], ["O", 0.3268, 0.6595, 0.9636], ["Lu", 0.326, 0.2608, 0.7172], ["O", 0.1544, 0.1983, 0.7539], ["O", 0.4941, 0.6583, 0.9163], ["Lu", 0.837, 0.4984, 0.9338], ["Lu", 0.0297, 0.1921, 0.6624], ["Lu", 0.5839, 0.9938, 0.7657], ["O", 0.5005, 0.4995, 0.634], ["O", 0.0012, 1.0, 0.635], ["O", 0.0824, 0.9945, 0.8632], ["Mg", 0.9113, 0.016, 0.8558], ["O", 0.1335, 0.5482, 0.8637], ["O", 0.8407, 0.1686, 0.9635], ["Lu", 0.1727, 0.9895, 0.6653], ["Mg", 0.4954, 0.1706, 0.66], ["Lu", 0.6011, 0.3571, 0.8768], ["O", 0.3517, 0.9733, 0.6805], ["O", 0.6622, 0.3242, 0.9627], ["O", 0.9867, 0.9818, 0.9657], ["Mg", 0.4905, 0.8198, 0.9382], ["Mg", 0.2247, 0.924, 0.7732], ["Lu", 0.1487, 0.1657, 0.9432], ["O", 0.7254, 0.6477, 0.8001], ["O", 0.1739, 0.838, 0.9656], ["O", 0.28, 0.5907, 0.802], ["O", 0.4801, 0.6898, 0.8472], ["Mg", 0.5893, 0.7821, 0.8843], ["O", 0.1825, 0.3494, 0.6349], ["O", 0.8254, 0.9936, 0.6909], ["O", 0.6508, 0.4961, 0.9149], ["Mg", 0.664, 0.5492, 0.7615], ["Mg", 0.8419, 0.0905, 0.8047], ["O", 0.6341, 0.9042, 0.8021], ["O", 0.291, 0.4369, 0.707], ["Mg", 0.3438, 0.4952, 0.9387], ["O", 0.9936, 0.33, 0.6922], ["O", 0.8225, 0.1515, 0.7642], ["O", 0.9939, 0.6957, 0.9138], ["O", 0.1555, 0.8178, 0.6336], ["Mg", 0.0143, 0.8387, 0.9445], ["Mg", 0.6414, 0.4892, 0.6602], ["O", 0.1388, 0.1318, 0.6918], ["Lu", 0.3295, 0.8562, 0.7197], ["Mg", 0.4224, 0.7974, 0.8157], ["Mg", 0.9164, 0.6602, 0.7192], ["Lu", 0.8461, 0.3459, 0.6621], ["O", 0.7657, 0.4491, 0.7466], ["O", 0.3025, 0.6912, 0.6874], ["O", 0.9159, 0.1889, 0.8431], ["O", 0.6511, 0.8187, 0.9635], ["O", 0.8376, 0.1677, 0.6357], ["O", 0.9902, 0.8021, 0.6839], ["Mg", 0.3304, 0.9923, 0.9374], ["Mg", 0.4762, 0.1214, 0.8268], ["O", 0.3439, 0.6685, 0.6321], ["Mg", 0.2657, 0.7518, 0.8756], ["O", 0.3311, 0.1507, 0.6347], ["O", 0.8285, 0.5539, 0.8554], ["O", 0.8185, 0.6587, 0.6335], ["O", 0.6702, 0.8534, 0.6346], ["Lu", 0.9351, 0.7623, 0.8759], ["O", 0.0365, 0.7618, 0.7892], ["O", 0.5614, 0.9011, 0.7214], ["O", 0.0068, 0.5178, 0.9634], ["O", 0.9244, 0.4533, 0.8051], ["O", 0.8287, 0.6709, 0.9634], ["O", 0.3105, 0.3131, 0.9135], ["O", 0.4845, 0.1617, 0.9089], ["O", 0.5953, 0.1796, 0.7868], ["Lu", 0.816, 0.8227, 0.6624], ["O", 0.6506, 0.2162, 0.8525], ["O", 0.3505, 0.836, 0.7724], ["O", 0.4933, 0.4867, 0.9648], ["O", 0.393, 0.9131, 0.8479], ["O", 0.8057, 0.3358, 0.9024], ["Lu", 0.9881, 0.206, 0.7322], ["Mg", 0.3196, 0.8119, 0.6527], ["Mg", 0.7946, 0.3248, 0.7748], ["Lu", 0.2712, 0.4077, 0.7729], ["Lu", 0.8942, 0.3699, 0.8556], ["Mg", 0.6676, 0.7575, 0.8255], ["O", 0.6648, 0.1863, 0.6868], ["Lu", 0.2779, 0.4968, 0.8432], ["Mg", 0.9784, 0.6594, 0.6554], ["O", 0.5073, 0.3282, 0.6882], ["O", 0.1113, 0.6815, 0.7315], ["Mg", 0.6441, 0.6509, 0.9418], ["O", 0.619, 0.672, 0.6844], ["O", 0.4993, 0.9975, 0.9624], ["O", 0.7716, 0.8174, 0.8661], ["Lu", 0.1144, 0.6077, 0.7772], ["Lu", 0.6346, 0.9874, 0.6733], ["O", 0.5015, 0.9948, 0.6348], ["Mg", 0.6736, 0.3494, 0.7106], ["Mg", 0.4906, 0.326, 0.9391], ["O", 0.3129, 0.0775, 0.8001], ["O", 0.1793, 0.3543, 0.9648], ["Mg", 0.1547, 0.5193, 0.7114], ["O", 0.6272, 0.9697, 0.9041]]}, "definitions": "The barrier for holes is the channel's valence edge less the insulator's, and that for electrons is the insulator's conduction edge less the channel's. By our own rule, the glass's valence edge passes over one filled level for every 20 anions, which in oxides usually puts it 0.2 to 0.7 eV under the highest, and with nitrogen can put it further. Its conduction edge passes over up to as many empty levels that are spread over fewer than ten atoms.", "run_times": ["r²SCAN and HSE06 on the channel's crystal (8 atoms): 8 s on 16 vCPUs (Intel Xeon).", "melt, quench and vibrations of the glass with PET-MAD, 6 runs (110 atoms): 1,781 to 2,614 s each on 4 vCPUs (AMD EPYC).", "r²SCAN relaxation of the glass in the DFT code, 6 runs (110 atoms): 195 to 637 s each on 16 vCPUs (Intel Xeon).", "levels of the glass in the DFT code, once with HSE06 and twice with dielectric-dependent PBE0, 6 runs (110 atoms): 426 to 888 s each on 16 vCPUs (AMD EPYC, Intel Xeon).", "melt and quench of the insulator on the channel with PET-MAD, 10 runs (290 atoms): 672 to 1,357 s each on 16 vCPUs (AMD EPYC, Intel Xeon).", "r²SCAN relaxation of the stack in the DFT code, 10 runs (386 atoms): 282 to 606 s each on 16 vCPUs (Intel Xeon)."]}